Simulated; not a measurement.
{"formula": "Sr6TiO8", "space_group": "Fm-3m", "property": "point defect", "of": {"defect": "interstitial H"}, "method": {"name": "DD-RSH-CAM supercell at one k-point, with the atoms held where r²SCAN left them after a search in PBEsol, and corrected for its size", "program": "Our DFT code for the hybrid's energies, with VASP 6.6.1 for the search and the defect's orbitals, our DFT code for the band gap and the permittivities, and pydefect 0.10.1 for the correction", "known_error": "Hydrogen's levels were 0.13 eV from measured ones on average in eight semiconductors, though in wide gaps it came out deep where a shallow state is also seen. Those checks against measurement, and any on this hybrid's levels in the notes, took its energies from VASP, and weren't repeated with our DFT code's, which are used here."}, "notes": ["Charges from +1 to −1 were calculated, in a supercell of 60 atoms whose images lie 10.0 Å apart. There, at one mean-value k-point, away from Γ, VASP relaxed twelve defect structures with PBEsol, and then, with r²SCAN, the best at each charge that the defect held. A relaxation stops, often at its first step in the second functional, once it is predicted to gain under 4 meV more in the first or 8 meV in the second, and that gain is counted. One that runs out of steps may have up to 50 meV left. The size correction (after Kumagai and Oba) uses a static permittivity of 21.", "Only its likeliest places were calculated, so a lower one may have been missed. Only the nearest neighbours are listed, so longer bonds may be left out.", "The remaining notes are on the crystal's structure and ground state.", "In a wide-gap oxide of Ti, V, Nb, Ta, Mo or W, the gap in r²SCAN is typically 0 to 15% below the measured edge of absorption, by our tests."], "caution": "Some of these results are doubtful; see the notes after them.", "values": {"host_band_gap_eV": 6.24, "stable_charges": [1, -1], "further_charges_may_be_stable": true, "transition_levels": [{"charges": "+1/-1", "above_valence_band_eV": 4.83, "below_conduction_band_eV": 1.41}]}, "structure": {"cell": {"a": 10.024}, "sites": [["Sr", "24d", 0, 0.25, 0.25], ["Ti", "4a", 0, 0, 0], ["O", "8c", 0.25, 0.25, 0.25], ["O", "24e", 0.203, 0, 0]], "relaxed_in": "r²SCAN", "starting_structure": "a guess, made by putting other elements into a structure that a learned potential had relaxed, and scaling its cell"}, "ground_state": {"method": "r²SCAN", "program": "our DFT code", "energy_above_hull_meV_per_atom": 74, "magnetic_order": "none"}, "notes_on_the_results": {"notes": ["VASP then ran DD-RSH-CAM on four of the defect's structures and on the perfect cell, with the atoms held. Those are the states that were stable in r²SCAN or might become so, and the hybrid hasn't tested any other charge. The valence-band top is the perfect cell's highest level, moved by r²SCAN's step from its k-point to the true top, and the gap of 6.2 eV is DD-RSH-CAM's by our DFT code. DD-RSH-CAM's share of exact exchange falls from 100% at short range to 28% at long range, which is the inverse of the crystal's electronic permittivity, and is half way between at 0.4 Å. Where a band edge is made of d levels whose shell isn't full, DD-RSH-CAM's gap can be far too wide: by 1 to 3 eV in the monoxides from MnO to NiO (Liu et al., 2020, J. Phys.: Condens. Matter 32, 015502). In our tests it is 0.7 eV too wide in TiO₂, whose shell is empty, and in LiCoO₂, whose cobalt has no moment, it is 6.5 eV where HSE06 gives 4.2. Our DFT code then ran each of VASP's DD-RSH-CAM supercells again, with its own PAW files, starting from VASP's spins, and sought no other spin. The hybrid's energies and forces, the potentials for its size corrections and the perfect cell's levels are all our DFT code's. VASP's runs give only the shapes and heights of the defect's orbitals, which decide whether a state counts, and the atoms' shares of the spin.", "As the Fermi level rises through the gap, the defect's charge goes from +1 to −1. (+1/−1) lies 4.83 eV above the valence-band top and 1.41 eV below the conduction-band bottom. It takes more than one electron at once, but there the charge 0 lies 0.09 eV higher, so near that a negative U isn't shown.", "Counting from the valence-band top, the study from r²SCAN's energies, in HSE06's gap of 4.7 eV, has (+1/−1) at 3.54 eV. That puts (+1/−1) 1.21 eV below HSE06's conduction-band bottom.", "At a charge of +1, it has 1 O at 0.96 Å, and one O atom has moved 1.1 Å towards it. At a charge of −1, it has 3 Sr at 2.45 Å and 3 O at 2.65 Å.", "At a charge of +1, DD-RSH-CAM leaves a force of 0.7 eV/Å, net of any in the perfect cell, on an atom, so that state might gain up to some tenths of an eV by relaxing."]}, "run_times": {"this_property": ["Our DFT code, r²SCAN DFPT permittivity and Born charges with their ground state (15 atoms, 4×4×4 k-mesh, further k-points of its own for the field's response): 9 s on 16 vCPUs (AMD EPYC).", "Our DFT code, RPA@r²SCAN dielectric matrix at one q-point with its ground state (15 atoms, 4 k-points, 1,051 empty bands, 150 eV screening cutoff): 16 s on 16 vCPUs (AMD EPYC).", "Our DFT code, DD-RSH-CAM single point (15 atoms, 3×3×3 k-mesh): 15 s on 16 vCPUs (AMD EPYC).", "Our DFT code, DD-RSH-CAM's screened stand-in single point with band energies (15 atoms, 3×3×3 k-mesh, bands at 1 k-point): 21 s on 16 vCPUs (AMD EPYC).", "Our DFT code, r²SCAN single point (15 atoms, 4×4×4 k-mesh): 6 s on 4 vCPUs (AMD EPYC).", "Our DFT code, HSE06 single point with band energies (15 atoms, 3×3×3 k-mesh, bands at 1 k-point): 20 s on 16 vCPUs (AMD EPYC).", "Our DFT code, r²SCAN single point with band energies (15 atoms, 4×4×4 k-mesh, bands at 4 k-points): 7 s on 4 vCPUs (AMD EPYC).", "Our DFT code, r²SCAN DFPT Γ-point phonons, permittivity and Born charges with their ground state (15 atoms, 4×4×4 k-mesh, further k-points of its own for the field's response): 46 s on 16 vCPUs (AMD EPYC).", "pydefect, finite-size charge corrections, 20 runs: 2 to 4 s each on 4 vCPUs (AMD EPYC), summing to 51 s.", "Our DFT code, DD-RSH-CAM single point of a supercell, 5 runs (1 k-point): from 2.5 min (61 atoms) to 19 min (61 atoms, spin-polarised) on 4 vCPUs (Intel Xeon), summing to 39 min.", "Its runs, timed or not, include those on the perfect crystal, and the semilocal search for the defect's structures."]}}